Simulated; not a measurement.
{"formula": "Al3BC3", "space_group": "P6_3/mmc", "property": "infrared spectrum", "method": {"name": "r²SCAN, from the harmonic vibrations at Γ and the Born charges", "program": "dft", "known_error": "In our tests of r²SCAN on 200 measured infrared and Raman lines of 41 crystals, half of the frequencies were within 1.6% and nine in ten within 7%, soft ones worst, but no intensity was compared with a measurement."}, "notes": ["By symmetry, the optical modes are 2A1g + 2E1g + 4E2g, seen in Raman spectra alone; 4A2u + 4E1u, seen in infrared spectra alone; and 4B1g + 3B2u + 3E2u, seen in neither.", "Only a few kinds of bond are examined in naming a mode's motion, so it may also stretch others.", "The lines are at their harmonic, transverse frequencies. Stability away from Γ wasn't calculated. Intensities are areas, averaged over directions and for a mole of the formula as it's written. A relative one has the largest as 100, and is null where symmetry forbids the line. Brackets give the direction of the field that is absorbed. Only the main shares of the kinetic energy are given.", "The remaining notes are on the crystal's structure and ground state.", "The gap in r²SCAN is typically 20 to 30% too narrow, by our tests."], "caution": "The crystal's structure or ground state is in some doubt; see the notes after the results.", "values": {"infrared_active_lines": 8, "strongest_line_cm-1": 1569, "its_intensity_km_per_mol": 3156, "total_intensity_km_per_mol": 10512, "highest_polar_longitudinal_frequency_cm-1": 1658, "lines": [{"frequency_cm-1": 44, "symmetry": "E2g", "relative_intensity": null, "raman_active": true, "kinetic_energy": "Al 68%, C 32%"}, {"frequency_cm-1": 162, "symmetry": "E2u", "relative_intensity": null, "raman_active": false, "kinetic_energy": "Al 59%, C 29%"}, {"frequency_cm-1": 177, "symmetry": "E1g", "relative_intensity": null, "raman_active": true, "kinetic_energy": "Al 66%, C 34%"}, {"frequency_cm-1": 178, "symmetry": "A2u (∥ c)", "relative_intensity": 24, "raman_active": false, "kinetic_energy": "Al 75%, C 19%"}, {"frequency_cm-1": 192, "symmetry": "B1g", "relative_intensity": null, "raman_active": false, "kinetic_energy": "Al 91%"}, {"frequency_cm-1": 235, "symmetry": "B2u", "relative_intensity": null, "raman_active": false, "kinetic_energy": "Al 46%, C 36%, B 18%"}, {"frequency_cm-1": 257, "symmetry": "E1u (⊥ c)", "relative_intensity": 0, "raman_active": false, "kinetic_energy": "Al 69%, C 28%"}, {"frequency_cm-1": 259, "symmetry": "E2g", "relative_intensity": null, "raman_active": true, "kinetic_energy": "Al 71%, C 29%"}, {"frequency_cm-1": 357, "symmetry": "B1g", "relative_intensity": null, "raman_active": false, "kinetic_energy": "Al 93%"}, {"frequency_cm-1": 430, "symmetry": "A1g", "relative_intensity": null, "raman_active": true, "kinetic_energy": "Al 98%"}, {"frequency_cm-1": 463, "symmetry": "E2u", "relative_intensity": null, "raman_active": false, "kinetic_energy": "B 69%, Al 27%"}, {"frequency_cm-1": 464, "symmetry": "E1u (⊥ c)", "relative_intensity": 17, "raman_active": false, "kinetic_energy": "B 70%, Al 26%"}, {"frequency_cm-1": 483, "symmetry": "A2u (∥ c)", "relative_intensity": 20, "raman_active": false, "kinetic_energy": "Al 54%, C 32%"}, {"frequency_cm-1": 552, "symmetry": "B2u", "relative_intensity": null, "raman_active": false, "kinetic_energy": "Al 54%, C 29%, B 17%"}, {"frequency_cm-1": 585, "symmetry": "E1g", "relative_intensity": null, "raman_active": true, "kinetic_energy": "C 66%, Al 34%", "motion": "turns BC₂ groups"}, {"frequency_cm-1": 585, "symmetry": "E2g", "relative_intensity": null, "raman_active": true, "kinetic_energy": "C 66%, Al 34%", "motion": "turns BC₂ groups"}, {"frequency_cm-1": 655, "symmetry": "E2u", "relative_intensity": null, "raman_active": false, "kinetic_energy": "C 68%, B 19%", "motion": "bends BC₂ groups"}, {"frequency_cm-1": 655, "symmetry": "E1u (⊥ c)", "relative_intensity": 60, "raman_active": false, "kinetic_energy": "C 67%, B 18%", "motion": "bends BC₂ groups"}, {"frequency_cm-1": 731, "symmetry": "E1u (⊥ c)", "relative_intensity": 55, "raman_active": false, "kinetic_energy": "C 73%, Al 27%", "motion": "stretches Al–C"}, {"frequency_cm-1": 732, "symmetry": "E2g", "relative_intensity": null, "raman_active": true, "kinetic_energy": "C 73%, Al 27%", "motion": "stretches Al–C"}, {"frequency_cm-1": 751, "symmetry": "A2u (∥ c)", "relative_intensity": 57, "raman_active": false, "kinetic_energy": "C 90%", "motion": "stretches Al–C"}, {"frequency_cm-1": 847, "symmetry": "B1g", "relative_intensity": null, "raman_active": false, "kinetic_energy": "C 85%", "motion": "stretches Al–C"}, {"frequency_cm-1": 1043, "symmetry": "B1g", "relative_intensity": null, "raman_active": false, "kinetic_energy": "C 98%", "motion": "stretches B–C symmetrically"}, {"frequency_cm-1": 1044, "symmetry": "A1g", "relative_intensity": null, "raman_active": true, "kinetic_energy": "C 98%", "motion": "stretches B–C symmetrically"}, {"frequency_cm-1": 1569, "symmetry": "A2u (∥ c)", "relative_intensity": 100, "raman_active": false, "kinetic_energy": "B 69%, C 31%", "motion": "stretches B–C antisymmetrically"}, {"frequency_cm-1": 1658, "symmetry": "B2u", "relative_intensity": null, "raman_active": false, "kinetic_energy": "B 66%, C 34%", "motion": "stretches B–C antisymmetrically"}]}, "structure": {"cell": {"a": 3.411, "c": 15.781}, "sites": [["Al", "2b", 0, 0, 0.25], ["Al", "4f", "1/3", "2/3", 0.1222], ["B", "2a", 0, 0, 0], ["C", "2c", "1/3", "2/3", 0.25], ["C", "4e", 0, 0, 0.091]], "relaxed_in": "r²SCAN", "starting_structure": "a calculated one from the Materials Project"}, "ground_state": {"method": "r²SCAN", "program": "dft", "energy_above_hull_meV_per_atom": 6, "magnetic_order": "none"}, "notes_on_the_results": {"notes": ["The Born charges, as means over directions and each element's atoms, are 2.54 for Al, 1.29 for B and −2.97 for C. A line's dipole needn't follow from the mean Born charges, since their principal values run from −0.07 to 4.01 for B and from −4.23 to −2.29 for C.", "The remaining notes are on the crystal's structure and ground state.", "The crystal lies 6 meV per atom above another structure of this formula, one from the Materials Project in space group P6_3cm."]}, "run_times": {"this_property": ["r²SCAN DFPT Γ-point phonons, permittivity and Born charges with their ground state (14 atoms, 128 k-points, further k-points of its own for the field's response): 13 s on 16 vCPUs (AMD EPYC)."]}}